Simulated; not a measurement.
{"formula": "K2PbNpS4", "space_group": "P2/m", "property": "Mössbauer parameters", "of": {"nucleus": "237Np"}, "method": {"name": "r²SCAN+rVV10", "program": "dft", "known_error": "In our tests its isomer shifts missed 6 measured ones by 6 mm/s on average, of a range of 92."}, "notes": ["The parameters are for atoms at rest. They are calculated with harder PAW data than usual. Velocities are for the γ ray of 59.54 keV. The coupling is eQVzz, for the ground level's tabulated quadrupole moment Q of +3886 mb (Stone, IAEA, INDC(NDS)-0833, 2021).", "The isomer shift is against NpAl₂, from the density at the nucleus by a straight line that is fitted to the measured shifts of 6 sites. So few sites, of which only one is in a metal, make the known error itself unsure. The one of Np(VI) was missed by 16 mm/s when it was left out of the fit. We haven't compared this nucleus's calculated couplings with measured ones.", "Spin–orbit coupling is left out, which can move the gradients at and beside Pb and Np. In our tests it moved some heavy elements' by next to nothing, and Bi's in Bi₂Se₃ by over half.", "The gradients are those of the magnetic state, whose order, uneven filling of the orbitals or slight distortion can give a site a gradient or an asymmetry that the structure's symmetry forbids.", "The remaining notes are on the crystal's structure and ground state.", "A partly filled 5f shell has several states in r²SCAN, and a calculation can end in one that is up to 0.1 eV per atom above the lowest, with another gap and another ranking of the magnetic orders.", "The ground state's moments on neptunium are the spins alone, without the orbital moments that spin–orbit coupling brings. The real moments on neptunium, and their order, may be quite different, or they may vanish.", "r²SCAN puts the filled 5f levels of neptunium too high and the empty ones too low, so the real gap may be much wider than r²SCAN's.", "r²SCAN+rVV10 can choose the wrong magnetic order, or give one to a crystal that really has none."], "values": {"sites": {"Np": {"isomer_shift_mm_per_s": -2, "quadrupole_coupling_mm_per_s": null}}}, "structure": {"cell": {"a": 7.297, "b": 4.14, "c": 7.56, "beta": 107.89}, "sites": [["K", "1a", 0, 0, 0], ["K", "1e", 0.5, 0.5, 0], ["Pb", "1f", 0, 0.5, 0.5], ["Np", "1g", 0.5, 0, 0.5], ["S", "2m", 0.2656, 0, 0.7098], ["S", "2n", 0.2838, 0.5, 0.2948]], "relaxed_in": "r²SCAN+rVV10", "starting_structure": "a calculated one from the Alexandria database"}, "ground_state": {"method": "r²SCAN+rVV10", "program": "dft", "energy_above_hull_meV_per_atom": 0, "magnetic_order": "antiferromagnetic"}, "notes_on_the_results": {"notes": ["At Np the calculation gives a quadrupole coupling eQVzz of +27.35 mm/s, from Vzz = +14.0 at 76° to its shortest bond (to S) and η = 0.38, with Vzz in 10²¹ V/m².", "No quadrupole coupling is given as a value, since the f shell may be partly filled, and this calculation can't be relied on for which of its orbitals are filled.", "No hyperfine field is given, since at Np it usually comes mostly from the 5f electrons' orbital moment, which needs spin–orbit coupling."]}, "run_times": {"this_property": ["r²SCAN+rVV10 single point with electric field gradients (16 atoms, 84 k-points, spin-polarised, 800 eV cutoff): 4.6 min on 16 vCPUs (Intel Xeon)."]}}